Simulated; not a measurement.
{"formula": "Pb2MnO4", "space_group": "P-42_1c", "property": "the gap in a hybrid made for molecules, with unscreened exchange at long range", "method": {"name": "a long-range corrected hybrid, starting from the crystal as relaxed in r²SCAN+U (U = 1.7 eV on Mn)", "program": "dft", "settings": {"hybrid": "LC-wPBE"}, "run_in": "LC-ωPBE", "as_run": ["The DFT code calculated the crystal as relaxed in r²SCAN+U, with no atom moved and in its magnetic order, in LC-ωPBE, which has no exact exchange at short range and 100% at long range, on PBE."], "in_general": "CAM-B3LYP (Yanai et al., 2004) and LC-ωPBE (Vydrov and Scuseria, 2006) lack a crystal's screening. Spin–orbit coupling and zero-point motion are left out. Allowing for those, in our tests CAM-B3LYP's gaps were 1 to 3 eV too wide in semiconductors and main-group oxides, and LC-ωPBE's 4 to 5, reaching 5 and 7 with partly filled d shells. CAM-B3LYP was within about 1 eV in alkali halides and alkaline-earth fluorides. The DFT code gives the levels and the moments. Our own scripts find the band edges, taking levels between the k-mesh's points from a like hybrid of shorter range.", "caveats": ["Spin–orbit coupling, which is left out, may narrow this gap. In our tests on 186 insulators with lead, pooled over methods from PBE and r²SCAN to hybrids and G₀W₀, it took 0.3 eV off the gap in the median, and up to 1.4."]}, "notes": ["The DFT code calculated the crystal as relaxed in r²SCAN+U, with no atom moved and in its magnetic order, in LC-ωPBE, which has no exact exchange at short range and 100% at long range, on PBE."], "values": {"band_gap_by_LC-ωPBE_in_eV": 7.25}, "structure": {"cell": {"a": 12.909, "c": 5.135}, "sites": [["Pb", "8e", 0.0015, 0.3292, 0.2052], ["Pb", "8e", 0.0771, 0.124, 0.7551], ["Mn", "8e", 0.1969, 0.7735, 0.7629], ["O", "8e", 0.0614, 0.7746, 0.9006], ["O", "8e", 0.0862, 0.1889, 0.3444], ["O", "8e", 0.1443, 0.7228, 0.4357], ["O", "8e", 0.1733, 0.2579, 0.9227]], "relaxed_in": "r²SCAN+U (U = 1.7 eV on Mn)", "starting_structure": "a measured one from the Crystallography Open Database"}, "notes_on_the_results": {"notes": ["Band gap (LC-ωPBE): 7.25 eV, indirect. The least direct gap is 7.52 eV. That is in the zone of the magnetic cell, which is twice as large as the crystal's primitive cell and folds its bands. Spin–orbit coupling, which is left out, may narrow this gap. In our tests on 186 insulators with lead, pooled over methods from PBE and r²SCAN to hybrids and G₀W₀, it took 0.3 eV off the gap in the median, and up to 1.4. r²SCAN+U's own gap is 1.68 eV, and its least direct gap is 1.83 eV.", "Moments in LC-ωPBE: Mn 2.57 (2.61 before) μB, with a net moment of 0.00 μB per formula unit."]}, "run_times": {"this_calculation": ["LC-ωPBE single point (112 atoms, 4 k-points, spin-polarised): 2.8 h on 32 vCPUs (AMD EPYC).", "The DFT code, double-range-separated hybrid single point with band energies (112 atoms, 4 k-points, bands at 2 k-points, spin-polarised): 91 min on 32 vCPUs (Intel Xeon).", "Together these used 137 vCPU-hours."]}}